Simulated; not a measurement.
{"formula": "Cu2HgSiSe2S2", "space_group": "Fmm2", "property": "infrared spectrum", "method": {"name": "r²SCAN, from the harmonic vibrations at Γ and the Born charges", "program": "dft", "known_error": "In our tests of r²SCAN on 200 measured infrared and Raman lines of 41 crystals, half of the frequencies were within 1.6% and nine in ten within 7%, soft ones worst, but no intensity was compared with a measurement."}, "notes": ["By symmetry, the optical modes are 3A2, seen in Raman spectra alone; and 6A1 + 6B1 + 6B2, seen in both Raman and infrared spectra.", "Only a few kinds of bond are examined in naming a mode's motion, so it may also stretch others.", "The lines are at their harmonic, transverse frequencies. Stability away from Γ wasn't calculated. Intensities are areas, averaged over directions and for a mole of the formula as it's written. A relative one has the largest as 100, and is null where symmetry forbids the line. Brackets give the direction of the field that is absorbed. Only the main shares of the kinetic energy are given.", "The values leave out spin–orbit coupling.", "The remaining notes are on the crystal's structure and ground state.", "r²SCAN puts Cu's and Ag's filled d levels too high, so such a compound's gap is typically 0.6 to 1.1 eV too narrow, and can close."], "values": {"infrared_active_lines": 18, "strongest_line_cm-1": 465, "its_intensity_km_per_mol": 777, "total_intensity_km_per_mol": 2215, "highest_polar_longitudinal_frequency_cm-1": 493, "lines": [{"frequency_cm-1": 32, "symmetry": "B1 (∥ a)", "relative_intensity": 2, "raman_active": true, "kinetic_energy": "Hg 56%, Cu 22%, Se 20%"}, {"frequency_cm-1": 44, "symmetry": "B2 (∥ b)", "relative_intensity": 1, "raman_active": true, "kinetic_energy": "Cu 40%, Hg 37%"}, {"frequency_cm-1": 52, "symmetry": "A1 (∥ c)", "relative_intensity": 1, "raman_active": true, "kinetic_energy": "Hg 59%, Se 16%"}, {"frequency_cm-1": 70, "symmetry": "A2", "relative_intensity": null, "raman_active": true, "kinetic_energy": "Cu 84%"}, {"frequency_cm-1": 105, "symmetry": "B2 (∥ b)", "relative_intensity": 0, "raman_active": true, "kinetic_energy": "Cu 73%, Se 21%"}, {"frequency_cm-1": 110, "symmetry": "B1 (∥ a)", "relative_intensity": 3, "raman_active": true, "kinetic_energy": "Cu 76%"}, {"frequency_cm-1": 140, "symmetry": "A1 (∥ c)", "relative_intensity": 8, "raman_active": true, "kinetic_energy": "Cu 66%, Se 26%"}, {"frequency_cm-1": 142, "symmetry": "B2 (∥ b)", "relative_intensity": 14, "raman_active": true, "kinetic_energy": "Se 43%, Cu 32%, Hg 19%"}, {"frequency_cm-1": 145, "symmetry": "B1 (∥ a)", "relative_intensity": 21, "raman_active": true, "kinetic_energy": "Cu 50%, S 28%"}, {"frequency_cm-1": 179, "symmetry": "A2", "relative_intensity": null, "raman_active": true, "kinetic_energy": "Se 87%"}, {"frequency_cm-1": 182, "symmetry": "B2 (∥ b)", "relative_intensity": 4, "raman_active": true, "kinetic_energy": "Se 76%, Cu 15%"}, {"frequency_cm-1": 193, "symmetry": "A1 (∥ c)", "relative_intensity": 1, "raman_active": true, "kinetic_energy": "Se 91%"}, {"frequency_cm-1": 194, "symmetry": "B1 (∥ a)", "relative_intensity": 2, "raman_active": true, "kinetic_energy": "Se 43%, S 28%, Cu 19%"}, {"frequency_cm-1": 245, "symmetry": "B1 (∥ a)", "relative_intensity": 10, "raman_active": true, "kinetic_energy": "S 77%"}, {"frequency_cm-1": 253, "symmetry": "A1 (∥ c)", "relative_intensity": 7, "raman_active": true, "kinetic_energy": "S 81%, Se 18%"}, {"frequency_cm-1": 270, "symmetry": "B2 (∥ b)", "relative_intensity": 6, "raman_active": true, "kinetic_energy": "S 75%, Cu 18%", "motion": "stretches Cu–S"}, {"frequency_cm-1": 289, "symmetry": "A2", "relative_intensity": null, "raman_active": true, "kinetic_energy": "S 95%", "motion": "stretches Cu–S"}, {"frequency_cm-1": 302, "symmetry": "A1 (∥ c)", "relative_intensity": 3, "raman_active": true, "kinetic_energy": "S 63%, Se 19%, Si 17%"}, {"frequency_cm-1": 379, "symmetry": "B2 (∥ b)", "relative_intensity": 57, "raman_active": true, "kinetic_energy": "Si 84%, Se 15%"}, {"frequency_cm-1": 464, "symmetry": "A1 (∥ c)", "relative_intensity": 44, "raman_active": true, "kinetic_energy": "Si 65%, S 32%", "motion": "stretches Si–S"}, {"frequency_cm-1": 465, "symmetry": "B1 (∥ a)", "relative_intensity": 100, "raman_active": true, "kinetic_energy": "Si 60%, S 40%", "motion": "stretches Si–S"}]}, "structure": {"cell": {"a": 7.92, "b": 7.962, "c": 10.574}, "sites": [["Cu", "8b", 0.25, 0.25, 0], ["Hg", "4a", 0, 0, 0.2376], ["Si", "4a", 0, 0, 0.7272], ["Se", "8c", 0, 0.2195, 0.8681], ["S", "8d", 0.2167, 0, 0.6043]], "relaxed_in": "r²SCAN", "starting_structure": "a calculated one from the Open Quantum Materials Database"}, "ground_state": {"method": "r²SCAN", "program": "dft", "energy_above_hull_meV_per_atom": 23, "magnetic_order": "none"}, "notes_on_the_results": {"notes": ["The Born charges, as means over directions and each element's atoms, are 0.90 for Cu, 2.73 for Hg, 2.87 for Si, −1.68 for Se and −2.03 for S. A line's dipole needn't follow from the mean Born charges, since their principal values run from 1.98 to 3.23 for Hg, from −2.80 to −0.85 for Se and from −3.25 to −1.17 for S."]}, "run_times": {"this_property": ["r²SCAN DFPT Γ-point phonons, permittivity and Born charges with their ground state (8 atoms, 245 k-points, further k-points of its own for the field's response): 85 s on 16 vCPUs (AMD EPYC)."]}}